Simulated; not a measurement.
{"material": "amorphous Sn₅₅Al₃₈Ge₇ oxide", "family": "amorphous oxide semiconductors", "design": {"base": "Sn", "second": "Al", "second_percent": 38, "third": "Ge", "third_percent": 7, "fourth": null, "fourth_percent": 0}, "nominal_atomic_percent": {"Al": 13.52, "Ge": 2.49, "O": 64.41, "Sn": 19.57}, "method": "One cell of this glass, which learned potentials quenched from the melt and DFT then relaxed. One cell's values scatter about the glass's. Springs kept the hot anions from pairing. So fast a quench leaves more disorder than a real glass has, and the composition may really crystallise or unmix. VASP then calculated the cells in r²SCAN+rVV10 at one k-point, without spin. A cell counts as relaxed if no force is over 0.15 eV/Å. A learned potential proposes how the ions follow a strain or a field, and directions in which it slides are pinned. That can leave one cell's modulus a fifth too high. The moduli are Voigt's averages, an upper bound. Neighbours are counted within 1.32 times the cation's usual distance to its three nearest anions, and their means are over the cations. The mean bond length averages each kind of bond's median. The formation energy is from the elements' crystals and molecules, whose runs had their own cutoff and k-meshes, with no correction. The electrons' responses are plain r²SCAN's. The spectrum is of independent electrons on a finer mesh, with the empty bands raised by HSE06's shift. Tauc's line is fitted where α is 30,000 to 200,000 per cm, and no gap is given where it ends well below the cells' lowest transitions. The index is at 633 nm, from ε∞ in a finite field, with that spectrum's dispersion.", "check_against_measurements": {"summary": "Against measurements on dense films and bulk glasses of oxides and oxynitrides, this method's mean error, and its root-mean-square error in a change, were: density 1% low and 5% (45 cases); Young's modulus 18% low and 21% (29 cases); index 1% high and 3% (34 cases); dielectric constant κ 3% low and 37% (76 cases); Tauc gap 13% low and 23% (31 cases, and 1 with no value). Over amorphous materials of all sorts, they were 1% high and 2% for 50 bond lengths, and 1% high and 13% for 53 coordination numbers. No formation energy or thermal conductivity was compared.", "properties": {"density": {"bar": "met", "least_change_taken_as_resolved": "12%"}, "Young's modulus": {"bar": "missed, with an error in a change of 21% (23% among films), against a bar of 11% and 64% for predicting no change", "least_change_taken_as_resolved": "26%"}, "refractive index": {"bar": "missed, with an error in a change of 4.1% among films, against a bar of 3.5% and 19% for predicting no change", "least_change_taken_as_resolved": "7%"}, "dielectric constant κ": {"bar": "missed, with an error in a change of 37% (45% among films), against a bar of 15% and 90% for predicting no change", "least_change_taken_as_resolved": "57%"}, "mean bond length": {"bar": "missed, with an error in a change of 2.7% among films, against a bar of 2% and 22% for predicting no change", "least_change_taken_as_resolved": "4%"}, "mean coordination number": {"bar": "missed, with an error in a change of 13% (15% among films), against a bar of 10% and 69% for predicting no change", "least_change_taken_as_resolved": "17%"}}}, "atoms_in_the_cell": {"Al": 14, "Ge": 2, "O": 65, "Sn": 20}, "density_g_per_cm3": 5.496, "youngs_modulus_gpa": 153.87, "mean_coordination": 5.472, "mean_bond_length_angstrom": 1.976, "formation_energy_ev_per_atom": -2.26, "static_dielectric_constant": 11.74, "refractive_index": 1.917, "tauc_gap_ev": 3.049, "bulk_modulus_gpa": 129.019, "shear_modulus_gpa": 59.125, "electronic_dielectric_constant": 3.555, "hse06_gap_between_levels_at_gamma_ev": 2.968, "failures": [], "structure_from_the_learned_potential": {"cubic_cell_side_angstrom": 10.61, "positions_angstrom": {"Al": [[1.831, 0.774, 6.389], [4.445, 4.664, 1.342], [7.513, 7.706, 0.006], [4.787, 7.87, 8.96], [6.432, 9.268, 4.173], [9.225, 9.832, 9.771], [5.119, 0.47, 6.078], [6.632, 0.648, 0.703], [8.027, 0.883, 3.774], [9.106, 7.866, 7.614], [1.778, 8.061, 2.776], [9.217, 9.645, 1.966], [2.658, 2.01, 9.173], [4.688, 4.736, 9.097]], "Ge": [[5.198, 2.044, 2.887], [2.145, 5.644, 7.12]], "O": [[8.762, 5.809, 3.237], [5.06, 10.595, 0.509], [4.421, 6.258, 5.528], [5.24, 6.292, 8.368], [6.143, 0.252, 7.669], [2.681, 4.251, 1.812], [10.476, 9.624, 0.465], [0.148, 9.125, 3.108], [6.6, 0.989, 2.527], [10.544, 8.591, 8.477], [8.948, 3.844, 9.201], [8.651, 8.006, 1.41], [3.272, 8.359, 9.778], [1.433, 1.483, 7.928], [0.649, 6.597, 2.901], [5.765, 7.989, 10.453], [6.551, 7.595, 4.803], [8.194, 9.597, 3.621], [10.12, 7.437, 5.764], [5.004, 8.479, 7.293], [9.484, 0.727, 5.362], [10.241, 1.647, 0.169], [2.415, 9.471, 1.801], [10.436, 4.456, 1.001], [3.53, 4.58, 7.399], [6.408, 4.105, 8.447], [5.546, 8.613, 2.701], [4.823, 9.688, 4.972], [2.574, 0.625, 10.171], [3.303, 4.294, 4.346], [1.469, 3.24, 9.652], [7.61, 2.372, 7.068], [5.889, 3.101, 4.146], [6.571, 4.853, 5.828], [9.331, 0.827, 2.51], [8.563, 9.166, 6.507], [8.155, 6.004, 0.098], [1.166, 1.801, 2.225], [10.102, 3.21, 7.144], [8.031, 6.418, 7.414], [3.423, 7.172, 1.966], [1.447, 1.995, 5.162], [2.432, 7.437, 7.274], [3.432, 0.122, 6.747], [4.221, 2.822, 9.153], [8.005, 3.569, 1.749], [4.888, 2.239, 6.505], [4.956, 2.954, 1.481], [6.812, 0.409, 5.125], [8.012, 10.194, 0.508], [0.26, 3.77, 3.599], [5.583, 5.405, 2.758], [9.251, 0.546, 8.538], [5.673, 4.904, 0.066], [6.898, 2.017, 10.169], [9.056, 4.609, 5.433], [1.209, 5.74, 8.64], [8.221, 8.451, 9.153], [2.775, 7.916, 4.289], [1.25, 9.795, 5.847], [0.832, 6.813, 0.342], [3.726, 1.467, 3.59], [1.206, 5.113, 5.794], [3.459, 5.353, 10.28], [8.477, 2.637, 4.039]], "Sn": [[1.632, 4.867, 0.164], [1.297, 0.312, 0.932], [10.357, 2.316, 8.904], [8.044, 0.432, 6.881], [8.202, 4.326, 7.29], [9.877, 2.68, 1.924], [9.699, 6.313, 1.465], [7.361, 4.417, 3.688], [3.257, 8.827, 6.006], [10.42, 5.854, 4.573], [2.284, 2.943, 3.417], [10.061, 9.309, 4.983], [10.161, 2.74, 5.232], [6.111, 6.823, 6.585], [4.287, 8.902, 1.079], [4.648, 6.984, 3.623], [5.928, 2.124, 8.362], [4.663, 4.049, 5.679], [1.48, 7.686, 9.217], [7.413, 4.073, 10.497]]}}, "structure_relaxed_by_dft": {"cubic_cell_side_angstrom": 10.596, "positions_angstrom": {"Al": [[1.833, 0.775, 6.377], [4.432, 4.665, 1.33], [7.505, 7.685, 0.0], [4.788, 7.874, 8.943], [6.43, 9.248, 4.162], [9.224, 9.806, 9.745], [5.116, 0.458, 6.069], [6.636, 0.64, 0.701], [8.018, 0.884, 3.774], [9.098, 7.853, 7.594], [1.775, 8.039, 2.764], [9.204, 9.634, 1.954], [2.649, 2.006, 9.161], [4.682, 4.736, 9.078]], "Ge": [[5.181, 2.029, 2.867], [2.147, 5.642, 7.12]], "O": [[8.746, 5.796, 3.237], [5.056, 10.586, 0.523], [4.412, 6.261, 5.526], [5.235, 6.294, 8.352], [6.138, 0.242, 7.662], [2.671, 4.253, 1.815], [10.472, 9.606, 0.455], [0.149, 9.111, 3.094], [6.6, 0.986, 2.52], [10.522, 8.594, 8.477], [8.931, 3.835, 9.184], [8.633, 7.996, 1.408], [3.274, 8.348, 9.769], [1.432, 1.468, 7.923], [0.645, 6.586, 2.908], [5.763, 7.986, 10.435], [6.565, 7.582, 4.8], [8.186, 9.585, 3.612], [10.111, 7.431, 5.768], [4.994, 8.48, 7.278], [9.463, 0.729, 5.342], [10.223, 1.649, 0.172], [2.414, 9.453, 1.796], [10.417, 4.453, 1.0], [3.533, 4.574, 7.401], [6.384, 4.096, 8.425], [5.541, 8.59, 2.695], [4.817, 9.666, 4.956], [2.576, 0.622, 10.167], [3.302, 4.297, 4.344], [1.465, 3.241, 9.638], [7.594, 2.368, 7.055], [5.87, 3.086, 4.135], [6.562, 4.848, 5.809], [9.319, 0.827, 2.506], [8.551, 9.153, 6.494], [8.158, 5.993, 0.089], [1.168, 1.806, 2.222], [10.093, 3.192, 7.137], [8.031, 6.403, 7.408], [3.416, 7.148, 1.955], [1.449, 1.996, 5.156], [2.422, 7.438, 7.276], [3.43, 0.119, 6.735], [4.208, 2.818, 9.143], [7.988, 3.565, 1.751], [4.877, 2.226, 6.499], [4.937, 2.952, 1.465], [6.8, 0.4, 5.119], [8.017, 10.185, 0.5], [0.261, 3.77, 3.599], [5.58, 5.396, 2.754], [9.241, 0.543, 8.527], [5.67, 4.909, 0.063], [6.893, 2.01, 10.157], [9.051, 4.608, 5.443], [1.193, 5.744, 8.639], [8.203, 8.434, 9.135], [2.765, 7.902, 4.278], [1.245, 9.785, 5.833], [0.843, 6.824, 0.363], [3.706, 1.457, 3.581], [1.207, 5.108, 5.792], [3.456, 5.341, 10.266], [8.46, 2.64, 4.035]], "Sn": [[1.626, 4.868, 0.166], [1.296, 0.311, 0.941], [10.344, 2.313, 8.896], [8.035, 0.43, 6.873], [8.184, 4.319, 7.282], [9.864, 2.681, 1.922], [9.686, 6.308, 1.47], [7.337, 4.41, 3.676], [3.249, 8.81, 5.992], [10.403, 5.846, 4.577], [2.278, 2.949, 3.416], [10.047, 9.302, 4.968], [10.148, 2.737, 5.228], [6.109, 6.825, 6.575], [4.283, 8.886, 1.077], [4.635, 6.968, 3.616], [5.912, 2.114, 8.359], [4.663, 4.037, 5.674], [1.472, 7.693, 9.22], [7.406, 4.071, 10.484]]}}, "run_times": ["melt and quench on the learned potential PET-MAD-S 1.6 (with VASP's single points, to correct its pressure), 6 runs (101 to 104 atoms): 2,499 to 4,448 s each on 16 vCPUs (AMD EPYC, Intel Xeon).", "r²SCAN+rVV10 relaxation in VASP, 6 runs (101 to 104 atoms): 526 to 1,012 s each on 16 vCPUs (AMD EPYC, Intel Xeon).", "r²SCAN response to a field in VASP, 4 runs (101 to 104 atoms): 1,875 to 2,525 s each on 16 vCPUs (AMD EPYC).", "r²SCAN+rVV10 force constants in VASP, 4 runs (101 to 104 atoms): 1,171 to 1,343 s each on 16 vCPUs (AMD EPYC, Intel Xeon).", "r²SCAN+rVV10 elastic constants in VASP, 6 runs (101 to 104 atoms): 1,706 to 3,815 s each on 16 vCPUs (AMD EPYC, Intel Xeon).", "HSE06 levels in VASP, 4 runs (101 to 104 atoms): 235 to 419 s each on 16 vCPUs (AMD EPYC).", "r²SCAN optical spectrum in VASP, 4 runs (101 to 104 atoms): 1,195 to 1,978 s each on 16 vCPUs (AMD EPYC, Intel Xeon)."]}